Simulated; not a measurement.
{"formula": "Tl2CoCl4", "space_group": "P2_1/m", "property": "magnetic ordering temperature, exchange couplings and magnons", "method": {"name": "r²SCAN+U+rVV10 (U = 2.3 eV on Co) fit to collinear orders' energies, with a classical Monte Carlo", "program": "The DFT code and UppASD 6.0.2", "known_error": "On oxides and fluorides with a U it was mostly too low, and came within a quarter of the measured ordering temperature for 7 of 9 in our first test but only 1 of 11 in a second, where it gave 0.1 to 2 times the measured one, and it was far too high for a ferromagnetic iodide."}, "notes": ["These values belong to the calculated collinear order, which may well not be the real one, and another order would have others.", "The couplings are from the energies of collinear orders, with the relaxed crystal held. 21 runs were made, in cells of up to 28 atoms. The k-meshes have 12 to 24 points.", "The model leaves out anisotropy, which can hold a collinear order against a small gain.", "The Curie–Weiss temperature is much rougher than an ordering temperature, and can have the wrong sign where couplings compete.", "A coupling's neighbours are the number of such pairs that an atom of its first site has, on average.", "With the same couplings, quantum spins S would have mean-field and Curie–Weiss temperatures (S + 1)/S times as large as these classical ones.", "With a U the couplings and magnons may still be too strong. Classical spins order too low, which can hide that in the temperature.", "The values leave out spin–orbit coupling.", "The remaining notes are on the crystal's structure and ground state.", "In our tests on five chlorides and bromides, the gap in r²SCAN with a U was up to 1.5 eV too narrow.", "r²SCAN+U+rVV10 can choose the wrong magnetic order, or give one to a crystal that really has none."], "caution": "Some of these results are doubtful; see the notes after them.", "values": {"neel_temperature_K": null, "mean_field_temperature_K": null, "curie_weiss_temperature_K": -5.9, "model_keeps_the_order": false, "magnon_bandwidth_meV": null, "mean_spins_with_what_they_induce_μB": {"Co": 3.0}, "chief_couplings": [{"pair": "Co–Co", "distance_Å": 5.75, "neighbours": 2, "spins": "half opposed", "J_meV": -0.11}, {"pair": "Co–Co", "distance_Å": 5.93, "neighbours": 2, "spins": "half opposed", "J_meV": -0.04}, {"pair": "Co–Co", "distance_Å": 6.52, "neighbours": 2, "spins": "half opposed", "J_meV": -0.11}, {"pair": "Co–Co", "distance_Å": 6.58, "neighbours": 2, "spins": "parallel", "J_meV": -0.07}, {"pair": "Co–Co", "distance_Å": 6.9, "neighbours": 2, "spins": "opposed", "J_meV": -0.43}, {"pair": "Co–Co", "distance_Å": 8.25, "neighbours": 2, "spins": "half opposed", "J_meV": 0.01}, {"pair": "Co–Co", "distance_Å": 9.15, "neighbours": 2, "spins": "opposed", "J_meV": -0.07}, {"pair": "Co–Co", "distance_Å": 9.2, "neighbours": 2, "spins": "opposed", "J_meV": 0.05}]}, "structure": {"cell": {"a": 6.583, "b": 6.9, "c": 9.147, "beta": 110.57}, "sites": [["Tl", "2e", 0.1874, 0.25, 0.0274], ["Tl", "2e", 0.315, 0.25, 0.5886], ["Co", "2e", 0.8041, 0.25, 0.2224], ["Cl", "2e", 0.566, 0.25, 0.3493], ["Cl", "2e", 0.6331, 0.25, 0.9573], ["Cl", "4f", -0.0298, 0.4925, 0.7083]], "relaxed_in": "r²SCAN+U+rVV10 (U = 2.3 eV on Co)", "starting_structure": "a guess, made by putting other elements into another crystal's structure, and relaxing or resizing it with learned potentials"}, "ground_state": {"method": "r²SCAN+U+rVV10", "program": "dft", "energy_above_hull_meV_per_atom": 17, "magnetic_order": "antiferromagnetic"}, "notes_on_the_results": {"notes": ["They are fitted to E = −Σ J e·e over pairs of unit vectors, so a positive J favours parallel spins. There are 8 couplings, out to 9.2 Å, which take in those of longer bonds. The fit misses the energies by 0.00 meV per spin, where those energies span 1.4 meV per spin. One of the orders lies 0.24 meV per spin below the calculated order.", "All of one atom's couplings add up to: Co +0.77 meV. In such a sum each counts as positive where it favours this order. In the model, parallel spins lie 1.1 meV per spin above this order, with the structure held.", "Cooled in UppASD, the model ends in another collinear order, 0.23 meV per spin below this order. That gain is 38.0% of the cooled state's energy. In that state the Co–Co pairs at 5.75 Å that are opposed in this order have a mean cosine of +0.98, and the Co–Co pairs at 6.58 Å that are parallel in this order have a mean cosine of −1.00.", "In a classical Monte Carlo (UppASD) the cooled state orders at 3.0 K, against 4.8 K in mean field. Since that state isn't the collinear order that was calculated, neither of its temperatures is given as a value. In one direction the order has next to no stiffness, so the Monte Carlo's figure depends much on the shape of the sample that was simulated, and isn't given as a value."]}, "run_times": {"this_property": ["r²SCAN+U+rVV10 single point, 19 runs (28 atoms, spin-polarised): from 8 s to 35 s (both of those: 12 k-points) on 16 vCPUs, summing to 7.0 min.", "r²SCAN+U+rVV10 single point, 2 runs (14 atoms, 24 k-points, spin-polarised): 33 to 42 s each on 4 vCPUs (Intel Xeon).", "UppASD, classical Heisenberg Monte Carlo temperature scan with the model's ground state (4 spins and 32 couplings per cell, supercells of some thousands of spins): 36 s on 16 vCPUs (AMD EPYC).", "Together these used 2.1 vCPU-hours."]}}